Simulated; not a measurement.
{"formula": "YAgZn11", "space_group": "C2/m", "property": "plasma frequency and Fermi velocity", "method": {"name": "r²SCAN", "program": "The DFT code and BoltzTraP2 26.3.1", "known_error": "In our tests on 28 metals, its plasma frequencies missed the measured ones by 13% in the median and were mostly too high, most of all in the magnets Fe and FeSn, at 1.7 and 2.6 times the measured."}, "notes": ["BoltzTraP2 interpolated the bands from 2215 irreducible k-points. The sums over the Fermi surface are at 300 K, without spin–orbit coupling. The plasma frequency is Drude's, unscreened. All electrons are taken to have one mean free path λ, which isn't calculated. Correlations that make electrons heavier are left out."], "values": {"plasma_frequency_eV": 5.55, "rms_fermi_velocity_1e5_m_per_s": 8.73, "resistivity_times_mean_free_path_1e-16_ohm_m2": 14.7, "lowest_plasma_frequency_eV": 5.0, "highest_plasma_frequency_eV": 6.46, "resistivity_times_mean_free_path_along_best_axis_1e-16_ohm_m2": 11.6, "resistivity_times_mean_free_path_along_worst_axis_1e-16_ohm_m2": 17.0}, "structure": {"cell": {"a": 5.15, "b": 12.5, "c": 6.753, "beta": 112.22}, "sites": [["Y", "2a", 0, 0, 0], ["Ag", "2c", 0, 0, 0.5], ["Zn", "2d", 0, 0.5, 0.5], ["Zn", "4e", 0.25, 0.25, 0], ["Zn", "8j", 0.1015, 0.3901, 0.2149], ["Zn", "8j", 0.1814, 0.1788, 0.3525]], "relaxed_in": "r²SCAN", "starting_structure": "a calculated one from the Alexandria database"}, "ground_state": {"method": "r²SCAN", "program": "dft", "energy_above_hull_meV_per_atom": 28, "magnetic_order": "none"}, "notes_on_the_results": {"notes": ["The plasma frequency is 6.46 eV at 4° from a, 5.06 at 4° from the normal to the ab plane and 5.00 along b, with a root mean square of 5.55. On their own k-mesh, these sums have 0.24 states per eV and atom at the Fermi level.", "The resistivity times λ is 11.6 × 10⁻¹⁶ Ω m² at 2° from a and 17.0 across that direction, with a harmonic mean of 14.7."]}, "run_times": {"this_property": ["r²SCAN single point with band energies, 8 runs (13 atoms, 240 k-points): from 14 s (bands at 125 k-points) to 49 s (bands at 1,107 k-points) on 16 vCPUs (AMD EPYC), summing to 4.0 min.", "BoltzTraP2, band interpolation and Boltzmann transport, 4 runs (13 atoms, 7 bands): from 8 s (125 irreducible k-points) to 33 s (2,215 irreducible k-points) on 4 vCPUs, summing to 64 s.", "Together these used 69 vCPU-minutes."]}}